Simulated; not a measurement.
{"formula": "LuRh2", "space_group": "Fd-3m", "property": "relaxed structure and ground state", "method": {"name": "vdW-DF2", "program": "VASP 6.6.1", "in_general": "The crystal is relaxed with density functional theory in VASP, a plane-wave PAW code, using vdW-DF2, a nonlocal van der Waals functional, with spin. DFT starts from a learned potential's guess (PET-MAD or PET-OMat) where that lies near the starting structure, and from the starting structure too where the guess goes far. A few collinear magnetic orders are tried wherever a moment survives, and the relaxation keeps the starting symmetry unless such an order lowers it. All this is at 0 K, for perfectly ordered crystals, without zero-point energy, spin–orbit coupling or a Hubbard U. VASP gives the energies, forces and stresses, and our own optimiser moves the atoms and the cell, with the stress corrected for the finite cutoff."}, "values": {"volume_Å3_per_atom": 18.73, "density_g_per_cm3": 11.25, "formation_energy_eV_per_atom": -0.754, "band_gap_eV": 0.0, "magnetic_order": "none"}, "structure": {"origin_choice": 2, "cell": {"a": 7.66}, "sites": [["Lu", "8a", 0.125, 0.125, 0.125], ["Rh", "16d", 0.5, 0.5, 0.5]], "relaxed_in": "vdW-DF2", "starting_structure": "a measured one from the Crystallography Open Database", "before_relaxation": {"space_group": "Fd-3m", "origin_choice": 2, "cell": {"a": 7.416}, "sites": [["Lu", "8a", 0.125, 0.125, 0.125], ["Rh", "16d", 0.5, 0.5, 0.5]]}}, "measured": ["Measured at an unlisted temperature: a = 7.416 Å (Transactions of the Metallurgical Society of AIME 236, 1509, 1966; COD 1537888). The relaxed volume is 10.2% larger."], "notes_on_the_results": {"notes": ["Relaxed LuRh₂: space group Fd-3m, 6 atoms in the primitive cell, 18.73 Å³ per atom, 11.25 g/cm³", "Neighbours: Lu has 12 Rh at 3.18 Å and 4 Lu at 3.32 Å. Rh has 6 Rh at 2.71 Å and 6 Lu at 3.18 Å [icosahedron].", "Formation energy: −0.754 eV per atom, from hcp Lu (space group P6_3/mmc) and fcc Rh (space group Fm-3m).", "Magnetism: no moments. No lower state came from starting with parallel spins.", "Band gap (vdW-DF2): none, so it is a metal. The density of states at the Fermi level, averaged over about 0.1 eV, is 0.64 per eV per atom."]}, "run_times": {"this_calculation": ["VASP, vdW-DF2 single point, 4 runs (6 atoms): from 21 s (4×4×4 k-mesh, spin-polarised, light settings) to 66 s (6×6×6 k-mesh, spin-polarised, light settings) on 16 vCPUs (AMD EPYC), summing to 2.6 min.", "The learned potential PET-OMat, finite-difference Hessian to precondition DFT's relaxation (6 atoms): 8 s on 4 vCPUs (Intel Xeon).", "VASP, vdW-DF2 relaxation (6 atoms, 6×6×6 k-mesh, 3 steps): 2.9 min on 16 vCPUs (Intel Xeon).", "VASP, vdW-DF2 single point with band energies (6 atoms, 432 k-points, bands at 45 k-points): 76 s on 16 vCPUs (Intel Xeon).", "Together these used 1.8 vCPU-hours."]}}